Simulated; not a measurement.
{"material": "amorphous Hf₄₈Sr₂₂Al₂₀Ba₁₀ oxide", "nominal_atomic_percent": {"Al": 7.75, "Ba": 3.88, "Hf": 18.6, "O": 61.24, "Sr": 8.53}, "how_its_cells_were_made": "The learned potential PET-MAD-S 1.6 cooled 6 melts of about 102 atoms (starting temperature 4400 to 4500 K) at 96 to 99 K/ps, with its pressure corrected to DFT's, to 45% of their starting temperature, and then to 300 K in a few ps. VASP, in r²SCAN+rVV10 without spin, then relaxed each glass's atoms and volume at 0 K. Springs kept the hot anions from pairing. So fast a quench leaves more disorder than a real glass has, and the composition may really crystallise or unmix.", "cell": "Number 4 of 6. One cell's values scatter about the glass's.", "atoms_in_the_cell": {"Al": 8, "Ba": 4, "Hf": 19, "O": 63, "Sr": 9}, "structure": {"method": "A learned potential's quench, last relaxed in r²SCAN+rVV10 by our DFT code.", "cubic_cell_side_angstrom": 11.436, "positions_angstrom": {"Al": [[8.81, 0.54, 10.5], [9.19, 11.28, 3.56], [0.87, 8.14, 6.06], [0.34, 10.66, 10.23], [2.35, 10.91, 6.77], [4.36, 8.2, 10.77], [6.82, 7.15, 6.23], [7.44, 4.85, 8.46]], "Ba": [[0.18, 1.69, 0.86], [6.98, 2.41, 2.04], [3.51, 6.14, 6.6], [3.98, 1.46, 4.06]], "Hf": [[9.1, 5.9, 3.22], [2.81, 1.2, 9.7], [9.78, 2.97, 4.49], [1.16, 4.39, 9.6], [5.66, 11.43, 10.83], [1.22, 7.59, 9.51], [8.97, 8.6, 4.66], [7.08, 5.92, 0.52], [3.24, 9.03, 4.28], [10.42, 10.0, 7.26], [0.87, 4.57, 3.49], [8.9, 3.51, 10.6], [4.5, 9.54, 8.13], [2.77, 10.58, 1.47], [5.39, 1.9, 7.91], [6.73, 3.78, 5.47], [10.46, 6.05, 0.04], [9.85, 2.39, 7.66], [1.6, 2.85, 6.72]], "O": [[3.45, 2.14, 7.87], [3.25, 8.22, 9.35], [8.15, 4.1, 3.84], [2.35, 3.02, 10.51], [10.58, 4.99, 4.59], [6.11, 1.79, 6.05], [8.68, 9.32, 7.58], [0.23, 7.66, 11.41], [5.96, 5.66, 5.59], [5.31, 9.52, 10.07], [10.85, 4.0, 10.88], [5.25, 1.85, 9.98], [1.93, 7.49, 4.87], [8.78, 7.11, 11.2], [1.15, 10.25, 0.29], [9.75, 10.52, 5.14], [4.46, 7.73, 3.69], [5.75, 4.55, 1.11], [11.38, 2.84, 3.18], [11.24, 6.06, 9.43], [0.93, 0.77, 9.71], [8.47, 6.61, 5.07], [0.98, 9.95, 6.23], [8.59, 1.4, 4.02], [3.64, 9.83, 6.16], [10.49, 11.41, 2.47], [0.19, 3.07, 8.26], [9.88, 0.41, 7.48], [8.66, 3.24, 6.24], [7.51, 10.88, 10.35], [3.55, 0.07, 11.15], [7.15, 4.63, 10.19], [9.86, 7.75, 3.1], [2.25, 5.93, 10.39], [8.22, 9.91, 3.12], [8.79, 1.85, 0.3], [4.14, 10.48, 3.21], [8.71, 1.84, 9.28], [2.23, 4.44, 7.91], [7.67, 6.4, 7.7], [7.3, 6.64, 2.37], [11.07, 5.65, 2.0], [5.54, 8.03, 7.39], [10.18, 11.01, 10.81], [2.47, 5.1, 2.52], [2.89, 10.91, 8.41], [9.11, 4.22, 8.61], [5.61, 6.97, 10.95], [2.16, 0.99, 5.94], [2.19, 0.84, 2.3], [10.57, 8.16, 6.02], [5.93, 0.1, 1.26], [8.76, 4.72, 0.9], [5.51, 3.38, 4.01], [1.98, 3.96, 5.15], [11.13, 2.33, 5.9], [3.72, 8.71, 0.86], [7.06, 8.71, 5.31], [6.2, 3.82, 7.71], [1.25, 7.28, 7.52], [0.15, 9.41, 8.97], [1.75, 9.47, 2.94], [5.63, 11.28, 8.02]], "Sr": [[7.4, 11.04, 6.3], [4.86, 5.48, 3.14], [10.24, 9.38, 1.25], [4.43, 4.43, 10.59], [10.08, 5.95, 6.98], [1.86, 7.27, 1.74], [7.54, 8.42, 9.43], [6.06, 9.14, 2.47], [0.66, 0.12, 4.13]]}}, "density": {"method": "The volume that VASP's r²SCAN+rVV10 gave after the learned potential's quench.", "known_error": "It was 4% from the measured density (root mean square) in 45 oxide glasses and dense films.", "g_per_cm3": 6.61}, "thermal_conductivity": {"method": "Calculated by the harmonic theory of Allen and Feldman, in r²SCAN+rVV10 without spin, by our plane-wave PAW DFT code. That relaxed the cell's atoms again at its volume, to 0.003 eV/Å, and found its force constants by perturbation theory, at 500 eV and Γ. They were interpolated to 4×4×4 wavevectors, with the long-ranged forces of the Born charges. A mode's diffusivity sums its couplings to the others by the heat flux, and we gave that sum's delta function a Gaussian's standard deviation of 1 meV, which is four spacings of the lower half of the modes. The modes have Bose–Einstein statistics, and the structure is frozen at every temperature. Anharmonicity, the long free paths of sound waves, any electrons' heat and a film's interfaces are left out.", "known_error": "It usually reads low, and it failed its check on films. For about 55 bulk oxide glasses at room temperature, it gave a median 0.8 of the measured value, and 0.65 to 1.1 for eight in ten. About a quarter of those were measured as diffusivities, which we multiplied by our own heat capacities. For 19 oxide and nitride films the median was 0.8 too, but that range was 0.5 to 1.6, and it predicted the changes between one laboratory's films no better than assuming none. In–Zn and In–Ga–Zn oxides read 0.45 to 0.75, and no oxide of Hf or Zr could be checked. Other temperatures are nearly unchecked, and the cold values can be much lower still, as Si₃N₄'s was at 100 K.", "at_300_k_w_per_m_k": 0.632, "along_x_y_and_z_at_300_k_w_per_m_k": [0.604, 0.649, 0.644], "by_temperature_w_per_m_k": {"100 K": 0.349, "150 K": 0.457, "200 K": 0.536, "250 K": 0.592, "300 K": 0.632, "400 K": 0.682, "500 K": 0.71, "600 K": 0.726}}, "dielectric_response": {"method": "Perturbation theory in r²SCAN+rVV10 by our DFT code, on a shifted 2×2×2 mesh, with the ions' part from the harmonic modes at Γ. One soft mode can dominate that part in a cell.", "known_error": "These weren't themselves checked against measurements. In 356 oxide cells both constants were a median 2% above those of a method in VASP, whose static constant erred by about 25% against measured oxides. That one was 1.6 to 1.8 times too high for five of nine films with much La or Zr, and only 0.4 to 0.6 of the four highest measured constants, those of Nb₂O₅, SrTa₂O₆, LaLuO₃ and a bismuth borate.", "electronic_dielectric_constant": 3.53, "static_dielectric_constant": 14.4, "mean_born_charges_e": {"Al": 2.72, "Ba": 2.77, "Hf": 4.47, "O": -2.23, "Sr": 2.54}}, "run_times": ["r²SCAN+rVV10 relaxation, perturbation theory with a field and Allen–Feldman sums in our DFT code (103 atoms): 892 s on 16 vCPUs (AMD EPYC)."]}